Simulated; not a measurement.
{"formula": "Pb4Zr3TiO12", "space_group": "Pm", "property": "surface energy and band edges", "of": {"face": "(0 0 1)", "terminations": ["2 Zr, with 2 O at 0.20 Å beneath it as cut", "2 Pb, with 2 O at 1.01 Å beneath it as cut"]}, "method": {"name": "r²SCAN on a slab", "program": "dft"}, "notes": ["The cut breaks 8.2 Zr–O (2.02 to 2.07 Å) bonds per nm², besides 12.3 Pb–O (2.83 to 2.95 Å) contacts, for the two new faces together.", "The slab's two sides differ, so its energy and stress are their means, and any pair of numbers is in the order of the terminations.", "The slab is bare and stoichiometric. A learned potential (PET-OMat) chose its cut.", "The values leave out spin–orbit coupling.", "The remaining notes are on the crystal's structure and ground state.", "In a wide-gap oxide of Ti, V, Nb, Ta, Mo or W, the gap in r²SCAN is typically 0 to 15% below the measured edge of absorption, by our tests.", "With spin–orbit coupling a gap in r²SCAN is usually too narrow, so it needn't be nearer the real one than the gap without."], "caution": "Some of these results are doubtful; see the notes after them.", "structure": {"cell": {"a": 4.212, "b": 11.591, "c": 5.823, "beta": 91.01}, "sites": [["Pb", "1a", 0, 0, 0], ["Pb", "1b", -0.0028, 0.5, -0.0048], ["Pb", "2c", 0.9923, 0.2619, 0.4875], ["Zr", "1a", 0.5539, 0, 0.4537], ["Zr", "2c", 0.552, 0.2543, 0.9497], ["Ti", "1b", 0.532, 0.5, 0.451], ["O", "1a", 0.0767, 0, 0.4091], ["O", "1b", 0.1089, 0.5, 0.4264], ["O", "2c", 0.0753, 0.2604, 0.916], ["O", "2c", 0.6038, 0.1205, 0.1707], ["O", "2c", 0.6057, 0.3793, 0.6688], ["O", "2c", 0.6053, 0.1352, 0.6739], ["O", "2c", 0.6121, 0.3836, 0.1927]], "relaxed_in": "r²SCAN", "starting_structure": "a calculated one from the Materials Project", "slab": {"atoms": 60, "thickness_A": 17.5, "surface_cell": {"a": 4.21, "b": 11.59, "gamma": 90.0}}}, "values": {"mean_surface_energy_J_per_m2": null, "ionisation_energy_eV": null, "electron_affinity_eV": null}, "ground_state": {"method": "r²SCAN", "program": "dft", "energy_above_hull_meV_per_atom": 31, "magnetic_order": "none"}, "notes_on_the_results": {"notes": ["As cut, the slab has an electric field inside, from a polar cut or from charge that passes between its sides, and it wasn't relaxed. Another termination of this face needn't have one. Such a field tilts a slab's levels, and makes its energy depend on its thickness. So its figures are unreliable, and none is given as a value."], "on_the_method": {"known_error": "None applies, since it gives no value."}}, "run_times": {"this_property": ["The learned potential PET-OMat, first guess at the structure, which DFT may not use (20 atoms): 15 s on 4 vCPUs (AMD EPYC).", "The learned potential PET-OMat, screening and relaxations of candidate slabs, 5 runs (at most 128 atoms): from 1.7 min (1 face) to 12 min (14 faces) on 16 vCPUs, summing to 22 min.", "r²SCAN single point, 25 runs: from 14 s (40 atoms, 6 k-points, cell with vacuum) to 11 min (120 atoms, 35 k-points, cell with vacuum) on 16 vCPUs (AMD EPYC), summing to 65 min.", "r²SCAN single point (200 atoms, 28 k-points, cell with vacuum): 11 min on 32 vCPUs (AMD EPYC).", "r²SCAN single point, 3 runs (20 atoms): from 17 s (50 k-points) to 26 s (48 k-points) on 4 vCPUs, summing to 61 s.", "r²SCAN relaxation in a fixed cell, 2 runs (6 k-points, cell with vacuum): 49 s (40 atoms, 11 steps) and 90 s (80 atoms, 9 steps) on 16 vCPUs (AMD EPYC).", "r²SCAN single point with band energies (80 atoms, 12 k-points, bands at 29 k-points, cell with vacuum): 2.3 min on 16 vCPUs (AMD EPYC).", "r²SCAN single point with band energies, 2 runs (20 atoms, bands at 1 k-point): 17 s (20 k-points) and 17 s (24 k-points) on 4 vCPUs (AMD EPYC).", "HSE06 single point with band energies (20 atoms, 20 k-points, bands at 5 k-points): 45 s on 16 vCPUs (AMD EPYC).", "HSE06 single point (40 atoms, 6 k-points, cell with vacuum): 18 min on 16 vCPUs (AMD EPYC).", "Together these used 35 vCPU-hours.", "These runs were for 9 cuts of its faces together."]}}